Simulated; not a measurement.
{"formula": "Ti4V3Fe5", "space_group": "Amm2", "property": "magnetic ground state among collinear orders", "method": {"name": "r²SCAN", "program": "dft", "known_error": "On metals of V to Ni other than oxides and halides in our tests, it told rightly whether a magnet has a net moment or is an antiferromagnet in 82 of 96, made strong magnets' net moments 14% too large on average, and gave moments to 13 of 22 that have no magnetic order. Its competing phases and elements may have used any of our builds. Put on one zero, their energies agreed within 0.13 meV per atom in nine of ten, but about one magnetic run in fifty ended in another state."}, "notes": ["The moments are spins alone, and a site's is that within a sphere whose radius is about 0.4 of its atom's shortest bond.", "A label such as Ti1 counts that element's sites, in the structure's order.", "The polarisation is averaged over about 0.1 eV.", "Moments that are too large can reverse the polarisation's sign, as they do in iron.", "r²SCAN puts the magnetic metals Cr, Fe and Co too low in energy beside many of their compounds, so one that has been made can seem unstable, most of all where that element is among its competing phases.", "In our tests r²SCAN made most magnetic metals' net moments too large, a few by over half. A weak moment can be several times too large, and even a large one may not be real."], "caution": "Some of these results are doubtful; see the notes after them.", "values": {"magnetic_order": "ferrimagnetic", "kind_of_order_is_decided_in_this_method": false, "net_moment_μB_per_formula_unit": 4.61, "magnetisation_T": 0.33, "site_moments_μB": {"Ti1": -0.31, "Ti2": -0.51, "V1": -0.54, "V2": -0.81, "Fe1": 2.14, "Fe2": 1.74, "Fe3": 2.14}, "spin_polarisation_at_fermi_level_percent": 23, "list_of_orders": [{"order": "the ground state's order (spins opposed in all of the Fe2–V1 pairs at 2.33 Å, none of the Fe1–Fe3 pairs at 2.36 Å, none of the Fe2–Fe2 pairs at 2.38 Å, all of the Fe2–V2 pairs at 2.44 Å and all of the Fe1–V2 pairs at 2.44 Å)", "energy_meV_per_magnetic_atom": 0}, {"order": "spins opposed in all of the Fe2–V1 pairs at 2.33 Å, none of the Fe1–Fe3 pairs at 2.36 Å, none of the Fe2–Fe2 pairs at 2.38 Å, half of the Fe2–V2 pairs at 2.44 Å and all of the Fe1–V2 pairs at 2.44 Å (0.2 to 0.8 μB on V)", "energy_meV_per_magnetic_atom": 3.3}, {"order": "spins opposed in all of the Fe2–V1 pairs at 2.33 Å, none of the Fe1–Fe3 pairs at 2.36 Å, none of the Fe2–Fe2 pairs at 2.38 Å, none of the Fe2–V2 pairs at 2.44 Å and all of the Fe1–V2 pairs at 2.44 Å (0.2 to 0.9 μB on V)", "energy_meV_per_magnetic_atom": 9.3}]}, "structure": {"cell": {"a": 7.953, "b": 4.86, "c": 8.405}, "sites": [["Ti", "4c", 0.1892, 0, 0], ["Ti", "4c", 0.3162, 0, 0.3345], ["V", "2a", 0, 0, 0.4815], ["V", "4c", 0.2517, 0, 0.6681], ["Fe", "2b", 0.5, 0, 0.8392], ["Fe", "4d", 0, 0.2451, 0.2432], ["Fe", "4e", 0.5, 0.2423, 0.0824]], "relaxed_in": "r²SCAN", "starting_structure": "a guess, made by putting other elements into another crystal's structure, and relaxing or resizing it with learned potentials"}, "ground_state": {"method": "r²SCAN", "program": "dft", "energy_above_hull_meV_per_atom": 41}, "notes_on_the_results": {"notes": ["By their coarse meshes of k-points, the list's energies can be several meV off.", "The magnetic order is undecided, since the lowest states are too close to rank with confidence. One of them has opposed spins and no net moment, and the values are for another. Spins are opposed in all of the Fe2–V1 pairs at 2.33 Å and in none of the Fe3–Fe3 pairs at 2.36 Å.", "This is the lowest state found from 53 collinear starts. The list's distances and energies, per V or Fe atom, are from rougher runs with fewer k-points, on the structure relaxed from parallel spins. Some spins of a parallel start turned over by themselves, so there is no relaxed parallel state to compare with. The list leaves out further states, from +29 up."]}}